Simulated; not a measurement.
{"formula": "Ga3AsTe3", "space_group": "Pmn2_1", "property": "electric field gradients and quadrupole couplings", "method": {"name": "r²SCAN+rVV10", "program": "dft", "known_error": "In our tests on 74 crystals, 83 quadrupole couplings of various elements lay typically 10% from the measured ones, and within 25% four times in five, though small ones can be far off."}, "notes": ["The gradients are for atoms at rest. Vzz is the tensor's principal value of largest size. A coupling is the size of eQVzz/h, for the isotope's tabulated quadrupole moment Q (Stone, IAEA, INDC(NDS)-0833, 2021). A site's number counts its element's sites in the structure's order.", "Spin–orbit coupling is left out, which can move the gradients at and beside Te. In our tests it moved some heavy elements' by next to nothing, and Bi's in Bi₂Se₃ by over half."], "caution": "Some of these results are doubtful; see the notes after them.", "structure": {"cell": {"a": 4.104, "b": 16.534, "c": 5.875}, "sites": [["Ga", "2a", 0, 0.0555, 0], ["Ga", "2a", 0, 0.5689, 0.0201], ["Ga", "2a", 0, 0.8165, 0.0262], ["As", "2a", 0, 0.9399, 0.2608], ["Te", "2a", 0, 0.1911, 0.2392], ["Te", "2a", 0, 0.4283, 0.2334], ["Te", "2a", 0, 0.6917, 0.2842]], "relaxed_in": "r²SCAN+rVV10", "starting_structure": "a calculated one from the Alexandria database"}, "values": {"sites": {"Ga1": {"Vzz_1e21_V_per_m2": 2.26, "asymmetry": 0.83, "isotope": "69Ga", "quadrupole_coupling_size_MHz": 9.34, "highest_NQR_line_MHz": 5.17}, "Ga2": {"Vzz_1e21_V_per_m2": -3.97, "asymmetry": 0.01, "isotope": "69Ga", "quadrupole_coupling_size_MHz": 16.4, "highest_NQR_line_MHz": 8.22}, "Ga3": {"Vzz_1e21_V_per_m2": -3.79, "asymmetry": 0.73, "isotope": "69Ga", "quadrupole_coupling_size_MHz": 15.7, "highest_NQR_line_MHz": 8.5}, "As": {"Vzz_1e21_V_per_m2": -1.65, "asymmetry": 0.57, "Vzz_axis": "along b", "isotope": "75As", "quadrupole_coupling_size_MHz": 12.4, "highest_NQR_line_MHz": 6.55}, "Te1": {"Vzz_1e21_V_per_m2": -25.1, "asymmetry": 0.24}, "Te2": {"Vzz_1e21_V_per_m2": -24.9, "asymmetry": 0.24}, "Te3": {"Vzz_1e21_V_per_m2": -56.2, "asymmetry": 0.49}}}, "ground_state": {"method": "r²SCAN+rVV10", "program": "dft", "energy_above_hull_meV_per_atom": 17, "magnetic_order": "none"}, "notes_on_the_results": {"notes": ["By Löwdin's projections, As's p orbital along the axis of Vzz holds 1.21 electrons, and the two across it 1.20 each on average. These counts move charge from anions to cations, so they compare only between sites with like neighbours, and to about 0.03 electron. In our tests an imbalance of under 0.2 electron followed the gradient poorly.", "Where the asymmetry is near 1, Vzz's sign and axis say little.", "The remaining notes are on the crystal's structure and ground state.", "Learned potentials relaxed some other structures of this formula and put them higher, and DFT didn't calculate them, so one may still be lower.", "In r²SCAN+rVV10, a gap as narrow as this crystal's is often half the real one, or less."]}, "run_times": {"this_property": ["r²SCAN+rVV10 single point with electric field gradients (14 atoms, 112 k-points): 48 s on 4 vCPUs (AMD EPYC).", "r²SCAN+rVV10 single point (14 atoms, 112 k-points): 90 s on 4 vCPUs (AMD EPYC).", "Together these used 9.2 vCPU-minutes."]}}